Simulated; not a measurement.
{"material": "amorphous Si₇₃C₂₇ at 2.174 g/cm³", "family": "covalent amorphous films", "design": {"base": "Si", "second": "C", "second_percent": 27, "third": null, "third_percent": 0, "fourth": null, "fourth_percent": 0, "packing": 89}, "nominal_atomic_percent": {"C": 27.0, "Si": 73.0}, "method": "One cell of this glass, which learned potentials quenched from the melt and DFT then relaxed. One cell's values scatter about the glass's. Springs hindered gas molecules from forming while it was hot, and where there is Si they also hinder any O from bonding to C or H. The density is an input. So fast a quench leaves far more dangling bonds than a real film has, and the composition may really crystallise or unmix. VASP then calculated the cells in r²SCAN+rVV10 at one k-point, without spin. A cell counts as relaxed if no force is over 0.15 eV/Å. A learned potential proposes how the ions follow a strain or a field, and directions in which it slides are pinned. That can leave one cell's modulus a fifth too high. The moduli are Voigt's averages, an upper bound. Neighbours are counted within 0.4 Å of the sum of their covalent radii but not across four-membered rings, and their means are over the atoms other than hydrogen. The mean bond length averages each kind of bond's median, and leaves out bonds to hydrogen. The formation energy is from the elements' crystals and molecules, whose runs had their own cutoff and k-meshes, with no correction. The electrons' responses are plain r²SCAN's. The spectrum is of independent electrons on a finer mesh, with the empty bands raised by HSE06's shift. The index is at 633 nm, from ε∞ in a finite field, with that spectrum's dispersion. A defect's absorption can pull a cell's index below √ε∞.", "check_against_measurements": {"summary": "Against measurements on deposited films, at their measured densities, this method's mean error, and its root-mean-square error in a change, were: Young's modulus 15% high and 31% (9 cases, and 4 with no value); index 31% high and 76% (10 cases, and 7 with no value); dielectric constant κ 4% low and 23% (13 cases, and 1 with no value). Over amorphous materials of all sorts, they were 1% high and 2% for 50 bond lengths, and 1% high and 13% for 53 coordination numbers. The index did no better than predicting no change. No formation energy or thermal conductivity was compared.", "properties": {"Young's modulus": {"bar": "missed, with an error in a change of 31%, against a bar of 22% and 143% for predicting no change", "least_change_taken_as_resolved": "37%"}, "dielectric constant κ": {"bar": "missed, with an error in a change of 23%, against a bar of 15% and 40% for predicting no change", "least_change_taken_as_resolved": "27%"}, "mean bond length": {"bar": "missed, with an error in a change of 2.7% among films, against a bar of 2% and 22% for predicting no change", "least_change_taken_as_resolved": "4%"}, "mean coordination number": {"bar": "missed, with an error in a change of 13% (15% among films), against a bar of 10% and 69% for predicting no change", "least_change_taken_as_resolved": "17%"}}, "failed": {"refractive index": "an error in a change of 76%, against a bar of 3.5% and 18% for predicting no change"}}, "atoms_in_the_cell": {"C": 27, "Si": 73}, "density_g_per_cm3": 2.174, "youngs_modulus_gpa": 112.992, "mean_coordination": 3.82, "mean_bond_length_angstrom": 2.151, "formation_energy_ev_per_atom": 0.384, "pressure_gpa": -5.892, "static_dielectric_constant": 16.037, "refractive_index": 3.666, "bulk_modulus_gpa": 53.64, "shear_modulus_gpa": 49.173, "electronic_dielectric_constant": 12.566, "hse06_gap_between_levels_at_gamma_ev": 0.893, "failures": [], "structure_from_the_learned_potential": {"cubic_cell_side_angstrom": 12.195, "positions_angstrom": {"C": [[5.512, 6.823, 10.55], [2.997, 0.206, 7.758], [3.779, 8.393, 5.945], [1.071, 9.848, 7.039], [1.701, 6.149, 7.386], [2.998, 5.54, 5.057], [1.273, 0.342, 5.272], [0.93, 2.781, 7.149], [3.552, 3.529, 7.236], [11.011, 1.79, 11.986], [1.604, 4.085, 9.829], [0.899, 8.379, 9.764], [11.381, 7.196, 7.432], [6.062, 9.787, 10.449], [10.524, 9.226, 5.565], [9.687, 0.396, 10.018], [1.005, 7.885, 4.777], [12.163, 0.131, 8.36], [12.118, 10.927, 11.263], [3.842, 1.664, 10.704], [10.582, 7.985, 11.37], [6.846, 3.871, 7.752], [10.611, 9.763, 8.772], [3.652, 9.047, 8.843], [9.449, 11.845, 6.967], [4.649, 6.146, 8.019], [6.155, 11.558, 2.686]], "Si": [[4.91, 8.701, 4.363], [11.536, 8.607, 4.047], [9.585, 11.369, 1.548], [4.294, 11.76, 6.515], [1.234, 2.303, 5.274], [3.931, 7.191, 9.48], [1.816, 6.375, 3.89], [1.218, 11.764, 7.059], [7.246, 10.662, 1.486], [3.441, 6.582, 6.567], [7.002, 9.142, 5.584], [0.505, 6.865, 8.71], [1.807, 4.328, 7.957], [11.791, 5.334, 4.115], [4.646, 9.49, 7.27], [3.283, 0.037, 9.694], [4.602, 7.443, 2.256], [7.113, 2.673, 11.305], [11.559, 9.239, 10.388], [8.856, 7.962, 10.847], [4.476, 10.868, 3.096], [9.073, 7.948, 5.442], [5.011, 3.214, 10.311], [4.202, 10.039, 10.346], [10.513, 2.713, 1.279], [6.703, 1.039, 3.163], [7.814, 0.773, 9.974], [6.75, 8.258, 1.477], [2.069, 7.438, 10.908], [11.859, 12.136, 4.288], [7.402, 2.15, 7.506], [6.292, 0.853, 5.761], [1.015, 10.556, 0.637], [6.507, 8.181, 11.372], [11.476, 9.086, 7.192], [6.549, 11.411, 11.367], [5.928, 2.484, 1.296], [7.975, 5.146, 8.48], [0.355, 6.54, 6.087], [8.965, 8.818, 8.745], [11.675, 10.531, 2.53], [6.649, 9.216, 8.626], [6.296, 6.815, 8.781], [9.56, 4.87, 0.474], [11.089, 6.312, 11.757], [2.787, 11.407, 4.73], [7.891, 11.332, 5.906], [2.3, 2.475, 10.035], [5.045, 4.245, 8.11], [4.668, 0.766, 12.181], [9.051, 1.238, 2.61], [8.882, 4.06, 10.51], [2.598, 2.011, 7.789], [10.489, 2.196, 10.263], [10.617, 12.191, 11.689], [9.508, 6.861, 7.493], [8.155, 6.239, 1.867], [11.866, 3.094, 3.571], [1.839, 9.584, 8.75], [9.632, 1.542, 6.791], [2.092, 9.217, 5.564], [3.124, 8.944, 0.287], [9.933, 6.76, 3.548], [0.766, 5.507, 10.578], [3.253, 11.273, 1.069], [5.869, 5.139, 1.633], [10.14, 11.04, 5.395], [5.335, 5.249, 11.546], [10.288, 1.72, 4.506], [10.389, 11.596, 8.553], [0.993, 11.641, 9.853], [11.679, 1.955, 8.114], [3.121, 3.801, 5.434]]}}, "structure_relaxed_by_dft": {"cubic_cell_side_angstrom": 12.195, "positions_angstrom": {"C": [[5.453, 6.757, 10.649], [2.973, 0.227, 7.761], [3.841, 8.385, 6.037], [1.073, 9.86, 7.04], [1.68, 6.173, 7.382], [3.093, 5.558, 5.079], [1.322, 0.332, 5.229], [0.931, 2.791, 7.127], [3.535, 3.552, 7.278], [10.984, 1.808, 11.936], [1.546, 4.08, 9.85], [0.836, 8.38, 9.727], [11.333, 7.211, 7.331], [5.964, 9.766, 10.554], [10.572, 9.292, 5.481], [9.651, 0.411, 9.984], [1.098, 7.919, 4.737], [12.142, 0.154, 8.308], [12.038, 10.998, 11.211], [3.818, 1.637, 10.777], [10.52, 8.037, 11.351], [6.819, 3.936, 7.709], [10.571, 9.777, 8.719], [3.606, 9.051, 8.871], [9.48, 11.903, 6.93], [4.628, 6.15, 8.081], [6.448, 11.098, 3.139]], "Si": [[4.915, 8.548, 4.439], [11.634, 8.668, 3.984], [9.615, 11.322, 1.54], [4.296, 11.757, 6.564], [1.282, 2.308, 5.239], [3.876, 7.186, 9.516], [2.038, 6.462, 3.799], [1.209, 11.779, 7.026], [7.328, 10.442, 1.551], [3.454, 6.586, 6.623], [7.102, 9.668, 4.632], [0.425, 6.88, 8.666], [1.796, 4.34, 7.944], [11.981, 5.385, 4.024], [4.637, 9.52, 7.362], [3.239, 0.061, 9.678], [4.637, 6.928, 2.722], [7.1, 2.627, 11.335], [11.514, 9.277, 10.338], [8.78, 8.018, 10.861], [4.534, 10.661, 3.185], [9.077, 8.093, 5.222], [4.996, 3.183, 10.358], [4.081, 10.088, 10.358], [10.493, 2.694, 1.238], [6.805, 0.812, 3.331], [7.771, 0.705, 9.983], [6.651, 8.067, 1.556], [1.99, 7.407, 10.883], [11.898, 0.001, 4.242], [7.409, 2.235, 7.453], [6.26, 0.895, 5.825], [0.975, 10.589, 0.53], [6.403, 8.139, 11.467], [11.467, 9.114, 7.134], [6.526, 11.371, 11.491], [6.009, 2.266, 1.401], [7.959, 5.209, 8.45], [0.387, 6.568, 6.018], [8.914, 8.845, 8.724], [11.747, 10.581, 2.488], [6.59, 9.231, 8.735], [6.267, 6.807, 8.874], [9.538, 4.844, 0.424], [11.028, 6.355, 11.757], [2.856, 11.366, 4.753], [7.915, 11.449, 5.959], [2.289, 2.484, 10.075], [5.026, 4.258, 8.151], [4.654, 0.701, 0.061], [9.088, 1.198, 2.645], [8.848, 4.046, 10.459], [2.588, 2.033, 7.823], [10.466, 2.218, 10.205], [10.576, 0.014, 11.647], [9.409, 6.953, 7.357], [8.19, 6.179, 1.87], [11.933, 3.129, 3.53], [1.805, 9.596, 8.755], [9.646, 1.612, 6.748], [2.147, 9.233, 5.597], [2.79, 9.211, 0.011], [10.07, 6.782, 3.491], [0.675, 5.507, 10.545], [3.35, 11.196, 1.198], [5.951, 4.93, 1.798], [10.156, 11.101, 5.329], [5.323, 5.173, 11.651], [10.352, 1.79, 4.49], [10.382, 11.619, 8.522], [0.944, 11.707, 9.831], [11.66, 1.988, 8.078], [3.164, 3.822, 5.458]]}}, "run_times": ["melt and quenches on learned NEPs in LAMMPS, and an anneal on PET-MAD-S 1.6, 6 runs (100 atoms): 4,053 to 4,363 s each on 4 vCPUs (AMD EPYC).", "r²SCAN+rVV10 relaxation in VASP, 6 runs (100 atoms): 582 to 1,621 s each on 16 vCPUs (AMD EPYC).", "r²SCAN response to a field in VASP, 3 runs (100 atoms): 1,654 to 2,777 s each on 16 vCPUs (AMD EPYC).", "r²SCAN+rVV10 force constants in VASP, 3 runs (100 atoms): 651 to 1,028 s each on 16 vCPUs (AMD EPYC).", "r²SCAN+rVV10 elastic constants in VASP, 6 runs (100 atoms): 803 to 2,615 s each on 16 vCPUs (AMD EPYC, Intel Xeon).", "HSE06 levels in VASP, 4 runs (100 atoms): 90 to 232 s each on 16 vCPUs (AMD EPYC).", "r²SCAN optical spectrum in VASP, 4 runs (100 atoms): 374 to 1,327 s each on 16 vCPUs (AMD EPYC, Intel Xeon).", "r²SCAN response to a field in VASP, with no result: 119 s on 16 vCPUs (AMD EPYC)."]}